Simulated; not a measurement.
{"formula": "Zr5Co4Zn", "space_group": "P4/mmm", "property": "altermagnetism and spin splitting", "method": {"name": "r²SCAN", "program": "dft", "known_error": "Its classing of a given order agreed with a second analysis for all 137 antiferromagnets in our tests, so it is as sure as the calculated order and structure."}, "notes": ["The remaining notes are on the crystal's structure and ground state.", "r²SCAN puts the magnetic metals Cr, Fe and Co too low in energy beside many of their compounds, so one that has been made can seem unstable, most of all where that element is among its competing phases.", "r²SCAN can give a metal moments that are too large, or that the real one lacks, and can choose the wrong order."], "values": {"is_altermagnet": false, "largest_spin_moment_within_a_sphere_μB": 1.56}, "structure": {"cell": {"a": 3.22, "c": 16.311}, "sites": [["Zr", "1a", 0, 0, 0], ["Zr", "2g", 0, 0, 0.1964], ["Zr", "2g", 0, 0, 0.3929], ["Co", "2h", 0.5, 0.5, 0.0978], ["Co", "2h", 0.5, 0.5, 0.2954], ["Zn", "1d", 0.5, 0.5, 0.5]], "relaxed_in": "r²SCAN", "starting_structure": "a calculated one from the Alexandria database"}, "ground_state": {"method": "r²SCAN", "program": "dft", "energy_above_hull_meV_per_atom": 7, "magnetic_order": "antiferromagnetic"}, "notes_on_the_results": {"notes": ["In the calculated order, spins are parallel out to 6.44 Å, and opposed in all of the Co2–Co2 pairs at 6.68 Å and in none of the Co1–Co2 pairs at 7.18 Å. An element's sites are numbered as they come in the structure. The real crystal's pattern can be another.", "It isn't an altermagnet, since a translation takes one spin's atoms to the other's, which makes the two spins' bands the same at every k-point. None of the orders that were searched is one."]}}